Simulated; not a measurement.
{"formula": "La2CuAu4Al3", "space_group": "P-4m2", "property": "optical response and colour of a metal", "method": {"name": "r²SCAN", "program": "dft", "known_error": "In our tests on 21 metals, its reflectance near 633 nm missed the measured one by 4 percentage points in the median, but by 19 to 28 in copper, TiN and AuAl₂, and in an earlier test by 38 in VN."}, "notes": ["The spectrum is that of independent particles, without local fields or spin–orbit coupling. The free electrons' damping isn't calculated, but taken as 0.1 eV. The transitions between bands are smeared by 0.1 eV, and their lifetimes, which would smooth peaks and dips, are left out.", "A reflectance is a flat surface's at normal incidence, and the colour is that of its mirror reflection in daylight. They and ε are means over polarisations. The film is free-standing and has that mean ε, and the sunlight is AM1.5G. The sphere is far smaller than the wavelength, and a value for a range is a mean over photon energy.", "r²SCAN puts the filled d bands of Au too high, so any transitions from them begin too low, in a true metal by some tenths of an eV. r²SCAN misplaces the f levels of La, so the transitions from or to them are unreliable.", "The lowest plasmon is taken as the first energy at which ε₁ rises through zero with an ε₂ under 2, or under 5 if that zero is sharp. The strongest peak of energy loss can lie far higher. Over 8 eV ε₁ often grazes zero, so the plasmon can be many eV wide, and another zero could have counted. Its energy hasn't been tested against measurement."], "values": {"unscreened_plasma_energy_of_free_electrons_eV": 4.2, "least_unscreened_plasma_energy_over_polarisations_eV": 2.93, "polarisation_of_plasmon_and_onset": "across c", "lowest_plasmon_eV": 11.63, "interband_onset_eV": null, "reflectance_percent": {"450 nm": 52, "550 nm": 56, "633 nm": 57, "650 nm": 58}, "permittivity_at_633_nm": {"ε1": -5.1, "ε2": 15}, "interband_ε2": {"0.5 eV": 97, "0.75 eV": 46, "1 eV": 33, "1.25 eV": 28, "1.5 eV": 21, "2 eV": 15, "3 eV": 7.0, "5 eV": 7.5}, "plasmonic_quality_−ε1/ε2_at_633_nm": 0.35, "colour_CIELAB": {"L*": 80, "a*": -1, "b*": 4, "C*": 4}, "sunlight_absorbed_by_an_opaque_piece_percent": 36, "daylight_through_a_10_nm_film_percent": 31, "width_of_hyperbolic_range_eV": 0.0, "absorption_of_a_small_sphere_in_water_um2_per_um3": {"400 to 700 nm": 25, "700 to 1350 nm": 5.2}, "mean_interband_ε2_from_800_to_2500_nm": 39}, "structure": {"cell": {"a": 4.482, "c": 10.245}, "sites": [["La", "2g", 0, 0.5, 0.2424], ["Cu", "1a", 0, 0, 0], ["Au", "1c", 0.5, 0.5, 0.5], ["Au", "1d", 0, 0, 0.5], ["Au", "2g", 0, 0.5, 0.8736], ["Al", "1b", 0.5, 0.5, 0], ["Al", "2g", 0, 0.5, 0.6279]], "relaxed_in": "r²SCAN", "starting_structure": "a calculated one from the Alexandria database"}, "ground_state": {"method": "r²SCAN", "program": "dft", "energy_above_hull_meV_per_atom": 41, "magnetic_order": "none"}, "notes_on_the_results": {"notes": ["The free electrons' plasma energy is 4.20 eV (4.7 across c and 2.9 along c). The plasmon is given for light polarised across c, where the crystal conducts best. That polarisation's ε₁ first rises through zero at 3.26 eV, but with an ε₂ of 6.2 that is too damped to count as a plasmon. The lowest zero that is sharp, or has little loss, is the plasmon at 11.63 eV.", "Up to 8 eV, the mean ε₂ of the transitions between bands has a local peak of 9.5 at 4.0 eV. For light polarised across c, the ε₂ of the transitions between bands is already over 1 at 0.3 eV, the lowest energy that is looked at, so no onset is given. A clear window, in which it stays under 1 just above the plasmon, is looked for only where the plasmon lies under 5 eV.", "Between 0.5 and 5 eV, a small sphere of it in water absorbs with its most prominent peak at 3.04 eV, where its cross-section for each volume is 44 μm² per μm³ and ε is −2.2 + 6.4i for the polarisation that absorbs most. By 5 eV that cross-section has risen further, to 64. The sphere's plasmon needs ε₁ near −3.5 and a small ε₂.", "From 4.70 eV to 5.09 eV, ε₁ is negative for one polarisation and positive for another, and that is the widest of several such stretches. But to count as hyperbolic it has to be larger in size than ε₂ in both, and no such range is 0.05 eV wide. Within that stretch it comes nearest at 4.92 eV, where ε is −1.7 + 7.3i across c and 1.5 + 7.1i along c."]}, "run_times": {"this_property": ["r²SCAN single point with independent-particle optics (10 atoms, 294 k-points, 147-point k-mesh for the optics, 149 bands, k·p interpolation between the k-points): 1.7 min on 4 vCPUs (AMD EPYC)."]}}